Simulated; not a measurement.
{"formula": "MgRhSb", "space_group": "Pnma", "property": "Bader charges", "method": {"name": "r²SCAN, with Bader's analysis of the density", "program": "our DFT code", "known_error": "In our tests on over 100 crystals, our DFT code's and VASP's mean charges of an element differed by 0.01 e in the median, and by about 0.3 e at most, in perchlorates, where our DFT code's match a calculation with all the electrons."}, "notes": ["A Bader charge is not an oxidation state: in a salt it's usually smaller, and in an alloy it also counts how the atoms share the space.", "Our own script averages the atoms' charges, and gives any maximum of the density on a bond between two like atoms of a non-metal or metalloid to those atoms.", "Electrons between the atoms, as in an electride, count as an atom's unless the density has a maximum there.", "The values leave out spin–orbit coupling."], "caution": "The crystal's structure or ground state is in some doubt; see the notes after the results.", "structure": {"cell": {"a": 7.042, "b": 4.532, "c": 7.279}, "sites": [["Mg", "4c", 0.0237, 0.25, 0.2064], ["Rh", "4c", 0.3605, 0.25, 0.9507], ["Sb", "4c", 0.2269, 0.25, 0.6107]], "relaxed_in": "r²SCAN", "starting_structure": "a calculated one from the Alexandria database"}, "values": {"mean_charges_e": {"Mg": 1.61, "Rh": -1.11, "Sb": -0.5}, "mean_basin_volumes_Å3": {"Mg": 6.6, "Rh": 23.1, "Sb": 28.5}}, "ground_state": {"method": "r²SCAN", "program": "our DFT code", "energy_above_hull_meV_per_atom": 88, "magnetic_order": "none"}, "notes_on_the_results": {"notes": ["The remaining notes are on the crystal's structure and ground state.", "Another structure of this formula, one from OQMD in space group F-43m, lies 57 meV per atom below the crystal."]}, "run_times": {"this_property": ["Our DFT code, r²SCAN single point with Bader charges (12 atoms, 400 k-points): 17 s on 16 vCPUs (Intel Xeon)."]}}